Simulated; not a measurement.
{"material": "Cu(111) on Si₃N₄(0001) (α-silicon nitride structure)", "family": "metal films on covalent crystals", "design": {"metal": "Cu(111)", "substrate": "alpha-Si3N4(0001)"}, "interface": "Cu(111) on Si₃N₄(0001) (α-silicon nitride structure)", "metal_structure": "fcc", "model": "A clean film on a clean face, at 0 K. It is strained to a common cell with at least six of its atoms to a layer, and never to a smaller one or a multiple of that, even where the two lattices match, so it usually meets the face at many different sites. The work of adhesion is the work to part them, or twice the metal's surface energy if that is less. The contact angle follows from it by the Young–Dupré equation.", "method": "r²SCAN+rVV10 with PAW at 450 eV, in the DFT code. The learned potential PET-MAD searched for the face's reconstruction and the film's placing, and DFT relaxed the lowest that it found, with the ceramic's lower half held and the film's outer layers rigid. There is no dipole correction. Each material's crystal and surface energy, and an insulator's band edges, were calculated once beforehand, and aren't among this design's timed runs.", "check_against_measurements": {"summary": "This method failed its check. The work of adhesion was compared with published wetting, mostly read at second hand. Nearly all is of liquid drops, whose works were divided by 0.78, the median ratio of the liquids' measured tensions to the calculated surface energies. On 27 pairs, changes were 0.65 J/m² off, where 0.45 was allowed and predicting none gives 0.61, and the values were 0.7 J/m² too high on average, perhaps because the measured faces were oxidised. Changes of metal on one crystal were 0.44 off, against 0.70, and changes of crystal 0.92, against 0.36. The angle was not scored, and the height and the barrier are unchecked. Only six of the listed crystals were compared, and no film of Sb, Bi or a compound.", "properties": {}}, "known_limit": "The work to part is the strained film's, while the metal's surface energy is the unstrained one. The contact angle, the cap on the work of adhesion and any interface energy therefore mix the two, and may be biased where the strain changes the film's area by over 5%, as it does in this cell. The size of that bias wasn't calculated.", "caution": "Some of these results are doubtful; see the notes after them.", "work_of_adhesion_J_per_m2": 1.82, "work_to_part_J_per_m2": 1.82, "work_to_part_before_sides_relax_J_per_m2": 3.06, "work_to_part_by_PET_MAD_J_per_m2": 1.44, "given_back_as_sides_relax_J_per_m2": {"film": 0.07, "ceramic": 1.16}, "contact_angle_degrees": 91, "metal_surface_energy_J_per_m2": 1.85, "ceramic_surface_energy_mean_of_both_faces_J_per_m2": 2.71, "first_layer_above_highest_ceramic_atom_angstrom": 1.65, "first_layer_to_nearest_ceramic_atom": {"Cu–N": {"least_angstrom": 2.07, "mean_angstrom": 2.22, "film_atoms": 9, "film_atoms_near_the_least": 9, "near_means_within_angstrom": 0.35}, "Cu–Si": {"least_angstrom": 2.38, "mean_angstrom": 2.59, "film_atoms": 9, "film_atoms_near_the_least": 6, "near_means_within_angstrom": 0.35}}, "in_the_top_angstrom_of_a_cell_of_the_bare_face": "4 N and 3 Si", "area_angstrom2": 51.9, "film_principal_strains": [0.0249, 0.0249], "angle_as_laid_between_film_shortest_in_plane_bond_and_face_shortest_repeat_degrees": 0.0, "k_mesh": [4, 4, 1], "electron_barrier_with_HSE06_edges_eV": 3.97, "ceramic_HSE06_gap_on_its_mesh_eV": 6.14, "barrier_range_over_the_middle_atoms_eV": 0.39, "barrier_definition": "The bulk's HSE06 conduction edge, lined up on the electrostatic potential at the slab's middle atoms, less the slab's r²SCAN+rVV10 Fermi level. The range is the span of those atoms' line-ups. That span is between single sites of a thin, relaxed slab, and isn't the mean's error. In 173 test designs the innermost atoms alone moved the mean by at most about 0.25 eV.", "bulk_HSE06_and_r2SCAN_edges_seconds_on_16_CPUs": 224, "crystals": ["Si₃N₄ is indexed in P31c, with a = 7.742 Å, c = 5.614 Å, as DFT relaxed it. It started from the Materials Project's entry mp-2245, which PET-MAD relaxed first."], "structure_relaxed_by_PET_MAD": {"cell_angstrom": [[-3.871, 6.705, 0.0], [-7.742, 0.0, 0.0], [0.0, 0.0, 29.069]], "elements": ["N", "N", "N", "Si", "Si", "Si", "N", "N", "Si", "Si", "Si", "N", "N", "N", "N", "N", "N", "Si", "Si", "Si", "N", "N", "Si", "Si", "Si", "N", "N", "N", "N", "N", "N", "Si", "Si", "Si", "N", "N", "Si", "Si", "Si", "N", "N", "N", "N", "N", "N", "Si", "Si", "Si", "N", "N", "Si", "Si", "Si", "N", "N", "N", "Cu", "Cu", "Cu", "Cu", "Cu", "Cu", "Cu", "Cu", "Cu", "Cu", "Cu", "Cu", "Cu", "Cu", "Cu", "Cu", "Cu", "Cu", "Cu", "Cu", "Cu", "Cu", "Cu", "Cu", "Cu", "Cu", "Cu", "Cu", "Cu", "Cu", "Cu", "Cu", "Cu", "Cu", "Cu", "Cu"], "positions_angstrom": [[-5.569, 2.568, 6.002], [-2.764, 0.285, 5.84], [-2.72, 3.748, 5.825], [-1.308, 0.948, 6.092], [-4.232, 3.606, 6.315], [-6.131, 0.968, 6.135], [-7.563, 0.58, 5.5], [-7.802, 4.51, 6.773], [-9.345, 3.77, 7.065], [-7.491, 6.225, 7.026], [-6.5, 3.534, 7.199], [-5.12, 4.563, 7.389], [-8.894, 2.123, 7.353], [-5.298, 0.027, 7.271], [-6.613, 2.628, 8.675], [-9.908, 4.387, 8.635], [-6.737, 6.373, 8.647], [-8.056, 1.694, 8.775], [-9.969, 6.11, 8.722], [-5.188, 5.599, 8.76], [-11.6, 6.704, 8.706], [-3.873, 2.236, 9.574], [-3.649, 0.549, 9.915], [-2.522, 3.27, 9.915], [-5.442, 2.886, 9.915], [-1.242, 2.114, 10.137], [-5.29, 0.019, 10.137], [-5.081, 4.572, 10.137], [-6.045, 2.313, 11.444], [-2.853, 0.318, 11.447], [-2.716, 4.078, 11.445], [-1.32, 1.123, 11.573], [-4.183, 5.001, 11.569], [-6.115, 0.581, 11.566], [-0.003, -0.0, 11.572], [-7.741, 4.471, 12.405], [-9.311, 3.815, 12.723], [-7.527, 6.16, 12.72], [-6.388, 3.439, 12.722], [-5.106, 4.593, 12.958], [-8.952, 2.127, 12.959], [-9.17, 6.691, 12.954], [-6.581, 2.578, 14.228], [-9.965, 4.411, 14.226], [-6.683, 6.428, 14.224], [-8.064, 1.699, 14.405], [-9.98, 6.133, 14.403], [-5.184, 5.578, 14.403], [-3.871, 6.705, 14.48], [-3.872, 2.239, 15.101], [-3.652, 0.55, 15.476], [-2.517, 3.273, 15.482], [-5.445, 2.892, 15.481], [-1.204, 2.201, 15.788], [-5.232, -0.06, 15.784], [-5.181, 4.565, 15.786], [-6.46, 3.727, 17.507], [-3.783, 3.846, 17.459], [-9.045, 3.749, 17.513], [-5.301, 1.527, 17.464], [-2.525, 1.366, 17.452], [-7.774, 1.573, 17.396], [-7.733, 5.971, 17.505], [-5.202, 5.904, 17.394], [-10.25, 5.972, 17.396], [-7.742, 4.482, 19.496], [-5.146, 4.486, 19.522], [-10.318, 4.503, 19.488], [-6.472, 2.244, 19.487], [-3.868, 2.246, 19.445], [-9.036, 2.231, 19.522], [-9.045, 6.727, 19.521], [-6.44, 6.7, 19.484], [-11.616, 6.717, 19.387], [-9.033, 5.23, 21.513], [-6.452, 5.23, 21.513], [-3.872, 5.23, 21.513], [-7.743, 2.995, 21.513], [-5.162, 2.995, 21.513], [-2.581, 2.995, 21.513], [-6.452, 0.76, 21.513], [-3.872, 0.76, 21.513], [-1.291, 0.76, 21.513], [-6.452, 3.74, 23.569], [-3.872, 3.74, 23.569], [-9.033, 3.74, 23.569], [-5.162, 1.505, 23.569], [-2.581, 1.505, 23.569], [-7.743, 1.505, 23.569], [-7.743, 5.975, 23.569], [-5.162, 5.975, 23.569], [-10.324, 5.975, 23.569]]}, "structure_relaxed_by_DFT": {"cell_angstrom": [[-3.871, 6.705, 0.0], [-7.742, 0.0, 0.0], [0.0, 0.0, 29.069]], "elements": ["N", "N", "N", "Si", "Si", "Si", "N", "N", "Si", "Si", "Si", "N", "N", "N", "N", "N", "N", "Si", "Si", "Si", "N", "N", "Si", "Si", "Si", "N", "N", "N", "N", "N", "N", "Si", "Si", "Si", "N", "N", "Si", "Si", "Si", "N", "N", "N", "N", "N", "N", "Si", "Si", "Si", "N", "N", "Si", "Si", "Si", "N", "N", "N", "Cu", "Cu", "Cu", "Cu", "Cu", "Cu", "Cu", "Cu", "Cu", "Cu", "Cu", "Cu", "Cu", "Cu", "Cu", "Cu", "Cu", "Cu", "Cu", "Cu", "Cu", "Cu", "Cu", "Cu", "Cu", "Cu", "Cu", "Cu", "Cu", "Cu", "Cu", "Cu", "Cu", "Cu", "Cu", "Cu"], "positions_angstrom": [[-5.569, 2.568, 6.002], [-2.764, 0.285, 5.84], [-2.72, 3.748, 5.825], [-1.308, 0.948, 6.092], [-4.232, 3.606, 6.315], [-6.131, 0.968, 6.135], [-7.563, 0.58, 5.5], [-7.802, 4.51, 6.773], [-9.345, 3.77, 7.065], [-7.491, 6.225, 7.026], [-6.5, 3.534, 7.199], [-5.12, 4.563, 7.389], [-8.894, 2.123, 7.353], [-5.298, 0.027, 7.271], [-6.613, 2.628, 8.675], [-9.908, 4.387, 8.635], [-6.737, 6.373, 8.647], [-8.056, 1.694, 8.775], [-9.969, 6.11, 8.722], [-5.188, 5.599, 8.76], [-11.6, 6.704, 8.706], [-3.873, 2.236, 9.574], [-3.649, 0.549, 9.915], [-2.522, 3.27, 9.915], [-5.442, 2.886, 9.915], [-1.242, 2.114, 10.137], [-5.29, 0.019, 10.137], [-5.081, 4.572, 10.137], [-6.05, 2.312, 11.44], [-2.849, 0.316, 11.442], [-2.714, 4.084, 11.44], [-1.321, 1.126, 11.569], [-4.184, 5.002, 11.564], [-6.113, 0.581, 11.562], [-0.003, 0.002, 11.571], [-7.74, 4.472, 12.408], [-9.313, 3.82, 12.716], [-7.522, 6.161, 12.716], [-6.388, 3.438, 12.716], [-5.101, 4.588, 12.954], [-8.959, 2.132, 12.955], [-9.162, 6.698, 12.95], [-6.579, 2.574, 14.212], [-9.966, 4.422, 14.212], [-6.674, 6.425, 14.212], [-8.065, 1.708, 14.396], [-9.975, 6.142, 14.394], [-5.178, 5.575, 14.394], [-3.869, 6.71, 14.471], [-3.866, 2.238, 15.03], [-3.634, 0.556, 15.474], [-2.528, 3.283, 15.475], [-5.439, 2.879, 15.474], [-1.19, 2.227, 15.781], [-5.223, -0.065, 15.779], [-5.185, 4.565, 15.78], [-6.478, 3.726, 17.476], [-3.777, 3.852, 17.427], [-9.036, 3.762, 17.479], [-5.306, 1.535, 17.434], [-2.544, 1.367, 17.436], [-7.798, 1.56, 17.373], [-7.73, 5.961, 17.48], [-5.199, 5.903, 17.372], [-10.252, 5.992, 17.374], [-7.747, 4.483, 19.46], [-5.146, 4.484, 19.473], [-10.318, 4.511, 19.451], [-6.485, 2.248, 19.452], [-3.877, 2.25, 19.406], [-9.048, 2.236, 19.475], [-9.046, 6.737, 19.475], [-6.441, 6.698, 19.454], [-11.619, 6.72, 19.36], [-9.031, 5.227, 21.459], [-6.45, 5.227, 21.459], [-3.87, 5.227, 21.459], [-7.741, 2.992, 21.459], [-5.16, 2.992, 21.459], [-2.579, 2.992, 21.459], [-6.45, 0.757, 21.459], [-3.87, 0.757, 21.459], [-1.289, 0.757, 21.459], [-6.45, 3.737, 23.515], [-3.87, 3.737, 23.515], [-9.031, 3.737, 23.515], [-5.16, 1.502, 23.515], [-2.579, 1.502, 23.515], [-7.741, 1.502, 23.515], [-7.741, 5.972, 23.515], [-5.16, 5.972, 23.515], [-10.322, 5.972, 23.515]]}, "notes_on_the_results": {"warnings": ["The ceramic's top, from which the height is taken, is at its highest N, and 0.21 Å above the bare face's. Of the atoms in its outer 1 Å, 4 of 5 N have risen by 0.21 to 1.02 Å, 3 of 3 Si have risen by 0.48 Å and 1 of 5 N has sunk by 0.13 Å.", "Relaxed from where they part, the two sides would give 2.27 J/m². The work to part is less, since a side lies lower when it's relaxed as it was first made."]}, "run_times": ["search of a film's placings with PET-MAD (92 atoms): 126 s on 16 vCPUs (AMD EPYC).", "r²SCAN+rVV10 relaxation of a slab, 5 runs (36 to 92 atoms): 46 to 314 s each on 16 vCPUs (AMD EPYC, Intel Xeon).", "r²SCAN+rVV10 levels of a slab (92 atoms): 122 s on 16 vCPUs (Intel Xeon)."]}